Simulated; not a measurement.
{"formula": "Ag2SnTeS2", "space_group": "Cmc2_1", "property": "lattice thermal conductivity", "of": {"temperature_K": 600}, "method": {"name": "the phonons' Boltzmann equation with three-phonon, four-phonon and isotope scattering, and wave-like tunnelling between branches, on forces from r²SCAN+rVV10", "program": "The DFT code, phono3py 4.13 and FourPhonon 1.3, with our own scripts for the force constants", "known_error": "In our tests near 300 K, some in PBEsol, crystals that were too anharmonic for this method or had imaginary modes came out at 0.3 to 4 times the measured value."}, "notes": ["Te and S are ordered here on sites with like surroundings, over which a real sample may mix them at random. The conductivity is the ordered model's. Scattering by disorder is left out, so the disordered alloy's may be several times lower, above all where it mixes unlike masses.", "Wavevectors q are in the reciprocal axes of the conventional cell.", "The values leave out spin–orbit coupling.", "The remaining notes are on the crystal's structure and ground state.", "r²SCAN+rVV10 puts Cu's and Ag's filled d levels too high, so such a compound's gap is typically 0.6 to 1.1 eV too narrow, and can close."], "caution": "Some of these results are doubtful; see the notes after them.", "structure": {"cell": {"a": 12.358, "b": 7.323, "c": 7.091}, "sites": [["Ag", "8b", 0.1831, 0.1474, 0], ["Sn", "4a", 0, 0.3117, 0.4404], ["Te", "4a", 0, 0.3203, 0.8373], ["S", "8b", 0.1658, 0.1672, 0.3528]], "relaxed_in": "r²SCAN+rVV10", "starting_structure": "a calculated one from the Alexandria database"}, "values": {"conductivity_W_per_m_K": null}, "ground_state": {"method": "r²SCAN+rVV10", "program": "dft", "energy_above_hull_meV_per_atom": 79, "magnetic_order": "none"}, "notes_on_the_results": {"notes": ["The conductivity isn't settled, since in displacements as large as thermal motion's at 600 K the cubic forces are 34.9% of the harmonic ones, and we trust force constants of the lattice at rest only up to 30%. The fitted force constants give no imaginary phonon.", "Its phonons' widths are on average 41.6% of their frequencies, counting none as over 100%, where we trust this perturbation theory only up to 8%. Without four-phonon scattering, whose calculated rates are unsure once they are so high, the mean width would be 17.0%. The solution itself came to 0.30 W/(m K), as a mean over directions. That and the figures below may be far off, and count as no values. In our tests, crystals that were too anharmonic mostly came out at 0.4 to 0.9 times their measured conductivities, but CuI at 4 times. The force constants were fitted to the forces in 118 randomly displaced supercells, with Born charges found by perturbation theory with r²SCAN.", "By direction, the solution came to 0.31 W/(m K) along a, 0.27 along b and 0.30 along c.", "The heat capacity is 1.53 MJ/(m³ K). In displacements as large as classical thermal motion's, the cubic forces are 35% of the harmonic ones. The strongest bonds set that figure, which says little of a loosely held atom. Over all the modes, most of which carry little heat, the phonons' widths are on average 41.6% of their frequencies, and would be 17.0% without four-phonon scattering. Four-phonon collisions make 53% of the scattering of those that carry the heat.", "Half of the heat is carried by phonons below 40 cm⁻¹, and nine tenths below 155, in a spectrum that reaches 372 and whose widest gap runs from 248 to 330. Half is carried by free paths of over 0.52 nm, in modes that hold 1.6% of the heat capacity. Half is carried by phonons that are faster than 1.2 km/s, and half by those that live longer than 0.38 ps. These medians follow whichever modes still carry the heat, so more scattering can raise them.", "By frequency, in steps of 25 cm⁻¹ from zero, the shares of the heat are 40, 18, 20, 9, 2, 0, 4, 1 and 1%, with 5% above 225. By branch, counted from the lowest at each wavevector, the first 6 carry 20, 14, 5, 3, 3 and 2%, and the other 30 together 53%.", "These are the 8 modes with the largest shares of the heat on this mesh of 810 wavevectors, each with its number of equivalent wavevectors, its frequency, speed and lifetime, and their joint share: branch 1 at q = (1/5, 0, 0), ×2, 7 cm⁻¹, 1.4 km/s, 16 ps, 4.3%; branch 2 at q = (1/5, 0, 0), ×2, 7 cm⁻¹, 1.3 km/s, 11 ps, 2.8%; branch 1 at q = (1/5, 0, 1/9), ×4, 10 cm⁻¹, 1.2 km/s, 6.9 ps, 2.6%; branch 1 at q = (0, 0, 1/9), ×2, 6 cm⁻¹, 1.1 km/s, 13 ps, 2.2%; branch 2 at q = (1/5, 1/9, 0), ×4, 11 cm⁻¹, 1.4 km/s, 4.2 ps, 2.0%; branch 1 at q = (1/5, 1/9, 0), ×4, 10 cm⁻¹, 1.3 km/s, 5.1 ps, 2.0%; branch 1 at q = (1/5, 1/9, 1/9), ×8, 13 cm⁻¹, 1.2 km/s, 2.7 ps, 1.7%; branch 2 at q = (0, 1/9, 0), ×2, 7 cm⁻¹, 1.4 km/s, 5.8 ps, 1.5%. The modes nearest Γ also stand for the longer waves that the mesh misses, so their shares, and those of the lowest frequencies, depend on the mesh. The four-phonon rates are sampled at random, so the lifetime and share of a mode that is scattered mostly that way can be far off.", "It would be 27% higher without four-phonon scattering, the same with one isotope of each element, and the same by relaxation times, which treat every collision as resisting the flow. Tunnelling between modes gives 86% of it, or 0.25 W/(m K), which is left out of the shares of the heat above. In grains of 100 nm, whose walls scatter every phonon, it is 0.29 W/(m K), or 97% as much. That includes 0.25 W/(m K) of tunnelling, which was calculated again with the walls' scattering added to the modes' widths. Of the heat in those grains, tunnelling aside, half is carried below 41 cm⁻¹ and nine tenths below 156, and the lowest three branches carry 37%. With tunnelling, the conductivity within such a grain is 0.31 W/(m K) along a, 0.27 along b and 0.30 along c. Tunnelling isn't calculated again for the mean values without four-phonon scattering and with one isotope of each element, but is held at 0.25 W/(m K).", "By the fitted force constants, the lowest optical mode at Γ is 18 cm⁻¹, moving the atoms mostly along a, with 60% of its kinetic energy on Ag and 27% on Te; and the lowest mode of the waves that double the cell, at q = (0, 0, 1/2), is 5 cm⁻¹, with 73% of its kinetic energy on Ag and 18% on Te. Under 40 cm⁻¹ the fit can be off by tens of cm⁻¹, and can hide a weak instability. A mode can be low because its atoms are heavy, so these shares needn't show which atom is held most loosely.", "At 600 K its phonons are strongly damped. Heat then also shifts their frequencies, which is left out, and can change the value by a third or more.", "In its harmonic spectrum, by frozen waves, a mode at Γ or on the zone's boundary is too soft, beside the calculation's noise, to be sure of its frequency or that it's real."]}, "run_times": {"this_property": ["Drawing of randomly displaced supercells: 2 s on 4 vCPUs (AMD EPYC).", "r²SCAN+rVV10 single point, 122 runs: from 10 s (36 atoms, 2×2×2 k-mesh) to 43 s (60 atoms, 16 k-points) on 16 vCPUs, summing to 37 min.", "r²SCAN DFPT permittivity and Born charges with their ground state (12 atoms, 120 k-points, further k-points of its own for the field's response): 92 s on 16 vCPUs (AMD EPYC).", "phono3py and FourPhonon, phonon Boltzmann transport with three-phonon scattering and randomly sampled four-phonon processes, after a fit of force constants to given forces (12 atoms, 810 three-phonon q-points): 6.1 min on 16 vCPUs (AMD EPYC).", "Together these used 12 vCPU-hours."]}}